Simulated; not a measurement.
{"formula": "Cu2In2O5", "space_group": "Pna2_1", "property": "vacancy", "of": {"defect": "O vacancy", "site": ["O", "4a", 0.1244, 0.1897, 0.5528], "charge": 0}, "method": {"name": "r²SCAN supercell, relaxed in a fixed cell", "program": "dft", "known_error": "In 25 pure metals the vacancy's energy was 0.3 eV from the measured one on average and up to 1.1 eV off, and O's in twelve oxides 0.8 eV and up to 1.9; no alloy or metallic compound was checked, and of magnetic compounds only two oxides, whose O vacancies were 0.3 and 0.9 eV too high."}, "notes": ["It is in an antiferromagnetic supercell of 108 atoms that repeats every 9.9 Å.", "In the compound the chemical potential of O is at most its element's, and wherever it is lower, the vacancy costs less by as much.", "This functional tends to spread electrons that may really be localised, with a distortion and a deep level, and no starting structure was made to localise one.", "Only the neutral defect was calculated, though in a crystal with a gap a charged one may cost less.", "An element's sites are numbered in the order in which the structure lists them.", "The remaining notes are on the crystal's structure and ground state.", "r²SCAN can choose the wrong magnetic order, or give one to a crystal that really has none."], "caution": "The crystal's structure or ground state is in some doubt; see the notes after the results.", "values": {"formation_energy_with_its_atom_put_in_its_element_eV": 3.09, "the_same_with_no_atom_moved_eV": 3.5, "element_as": "O₂ molecules", "change_of_net_moment_muB": null}, "structure": {"cell": {"a": 10.577, "b": 3.296, "c": 12.3}, "sites": [["Cu", "4a", 0.0095, 0.1627, 0], ["Cu", "4a", 0.24, 0.3471, 0.1062], ["In", "4a", 0.0384, 0.291, 0.7181], ["In", "4a", 0.2116, 0.2888, 0.3885], ["O", "4a", 0.071, 0.2112, 0.1503], ["O", "4a", 0.0775, 0.7758, 0.3594], ["O", "4a", 0.1244, 0.1897, 0.5528], ["O", "4a", 0.1724, 0.7915, 0.7467], ["O", "4a", 0.1787, 0.2955, 0.9557]], "relaxed_in": "r²SCAN", "starting_structure": "a measured one from the Crystallography Open Database"}, "ground_state": {"method": "r²SCAN", "program": "dft", "energy_above_hull_meV_per_atom": 25, "magnetic_order": "antiferromagnetic"}, "notes_on_the_results": {"notes": ["Of the sites that DFT relaxed, the cheapest is O3.", "Relaxing moves the nearest atoms: 2 Cu by 0.06 Å inwards on average; 2 In by 0.11 Å outwards on average.", "It has a net moment of 1.73 μB. This cell's electrons don't divide between the spins in whole numbers, as a lone defect's would, so its moment is unsure. The crystal's gap in r²SCAN is 1.06 eV, and the vacancy leaves 1.0 electrons in it, about 0.7 eV above the valence band, and 1.0 electrons in the conduction band or near it. Further filled levels lie up to about 0.1 eV above the valence band. Electrons or holes crowd the band of so small a cell, and an estimate of that, 0.16 eV, has been taken off the energy. Even so, the vacancy's energy can lie 0.5 eV from a lone one's.", "A learned potential (PET-OMat) gave DFT its first guesses, and found no other low minimum by pushing the atoms around this vacancy. Also relaxed: O5, 0.17 eV higher (its largest move is Cu's 0.24 Å and its highest filled level lies about 0.6 eV above the valence band); O1, 0.18 eV higher (its largest move is Cu's 0.25 Å and its highest filled level lies about 0.7 eV above the valence band). Further sites were relaxed only with that potential, which puts O4 and O2 higher, though it can misrank them.", "The remaining notes are on the crystal's structure and ground state.", "Without a U, the gap in r²SCAN of a compound with moments on an open d shell can be several times too narrow."]}, "run_times": {"this_property": ["The learned potential PET-OMat, relaxations of a supercell with a vacancy (107 atoms, 5 defect positions): 49 s on 16 vCPUs (Intel Xeon).", "r²SCAN relaxation in a fixed cell, 4 runs (4 k-points, spin-polarised): from 75 s (107 atoms, 5 steps) to 4.1 min (107 atoms, 7 steps) on 16 vCPUs (AMD EPYC), summing to 8.8 min.", "r²SCAN single point, 8 runs (spin-polarised): from 44 s (107 atoms, 4 k-points) to 6.5 min (107 atoms, 3×3×3 k-mesh) on 16 vCPUs (AMD EPYC), summing to 24 min.", "r²SCAN single point (36 atoms, 12 k-points, spin-polarised): 52 s on 4 vCPUs (AMD EPYC).", "Together these used 8.9 vCPU-hours.", "Its runs, timed or not, include those on the perfect crystal, but not any shared ones behind its element's energy."]}}